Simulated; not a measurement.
{"formula": "BaSr5Bi4", "space_group": "C2/m", "property": "Bader charges", "method": {"name": "r²SCAN+rVV10, with Bader's analysis of the density", "program": "our DFT code", "known_error": "In our tests on over 100 crystals, our DFT code's and VASP's mean charges of an element differed by 0.01 e in the median, and by about 0.3 e at most, in perchlorates, where our DFT code's match a calculation with all the electrons."}, "notes": ["Sites are numbered by element in the order of the structure's list, and are given only where an element's atoms differ by 0.05 e or more.", "A Bader charge is not an oxidation state: in a salt it's usually smaller, and in an alloy it also counts how the atoms share the space.", "Our own script averages the atoms' charges, and gives any maximum of the density on a bond between two like atoms of a non-metal or metalloid to those atoms.", "Electrons between the atoms, as in an electride, count as an atom's unless the density has a maximum there.", "The values leave out spin–orbit coupling."], "caution": "The crystal's structure or ground state is in some doubt; see the notes after the results.", "values": {"mean_charges_e": {"Ba": 1.21, "Sr": 1.35, "Bi": -1.99}, "charges_of_unlike_sites_e": {"Bi1": -2.06, "Bi2": -1.93}, "mean_basin_volumes_Å3": {"Ba": 31.9, "Sr": 24.2, "Bi": 65.0}}, "structure": {"cell": {"a": 17.646, "b": 5.583, "c": 8.383, "beta": 90.36}, "sites": [["Ba", "2a", 0, 0, 0], ["Sr", "2c", 0, 0, 0.5], ["Sr", "4i", 0.3387, 0, 0.9857], ["Sr", "4i", 0.3403, 0, 0.5191], ["Bi", "4i", 0.1886, 0, 0.2501], ["Bi", "4i", 0.4788, 0, 0.2555]], "relaxed_in": "r²SCAN+rVV10", "starting_structure": "a calculated one from the Alexandria database"}, "ground_state": {"method": "r²SCAN+rVV10", "program": "our DFT code", "energy_above_hull_meV_per_atom": 67, "magnetic_order": "none"}, "notes_on_the_results": {"notes": ["The remaining notes are on the crystal's structure and ground state.", "The ground state's bands, in r²SCAN+rVV10, touch or overlap only slightly, and that functional can close a real gap."]}, "run_times": {"this_property": ["Our DFT code, r²SCAN+rVV10 single point with Bader charges (10 atoms, 216 k-points): 20 s on 16 vCPUs (AMD EPYC)."]}}